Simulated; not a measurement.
{"formula": "Rb2HgHfI6", "space_group": "R-3", "property": "Bader charges", "method": {"name": "r²SCAN+rVV10, with Bader's analysis of the density", "program": "our DFT code", "known_error": "In our tests on over 100 crystals, our DFT code's and VASP's mean charges of an element differed by 0.01 e in the median, and by about 0.3 e at most, in perchlorates, where our DFT code's match a calculation with all the electrons."}, "notes": ["A Bader charge is not an oxidation state: in a salt it's usually smaller, and in an alloy it also counts how the atoms share the space.", "Our own script averages the atoms' charges, and gives any maximum of the density on a bond between two like atoms of a non-metal or metalloid to those atoms.", "The values leave out spin–orbit coupling.", "The remaining notes are on the crystal's structure and ground state.", "The gap of a halide in r²SCAN+rVV10 is typically 25 to 35% too narrow, by our tests.", "With spin–orbit coupling a gap in r²SCAN+rVV10 is usually too narrow, so it needn't be nearer the real one than the gap without."], "structure": {"cell": {"a": 9.243, "c": 17.469}, "sites": [["Rb", "6c", 0, 0, 0.2245], ["Hg", "3a", 0, 0, 0], ["Hf", "3b", 0, 0, 0.5], ["I", "18f", 0.035, 0.2686, 0.5929]], "relaxed_in": "r²SCAN+rVV10", "starting_structure": "a calculated one from the Alexandria database"}, "values": {"mean_charges_e": {"Rb": 0.86, "Hg": -0.06, "Hf": 2.09, "I": -0.62}, "mean_basin_volumes_Å3": {"Rb": 32.2, "Hg": 39.8, "Hf": 14.1, "I": 50.0}}, "ground_state": {"method": "r²SCAN+rVV10", "program": "our DFT code", "energy_above_hull_meV_per_atom": 84, "magnetic_order": "none"}, "notes_on_the_results": {"notes": ["The basins leave out 3% of the cell, where the density is under 0.001 electrons per bohr³.", "The remaining notes are on the crystal's structure and ground state.", "The crystal's relaxation began in space group R3 with 10 atoms in the primitive cell, and ended within 0.03 Å of the higher symmetry of space group R-3."]}, "run_times": {"this_property": ["Our DFT code, r²SCAN+rVV10 single point with Bader charges (10 atoms, 80 k-points): 58 s on 4 vCPUs (Intel Xeon)."]}}